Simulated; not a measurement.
{"formula": "C13H17ClN2O", "space_group": "P-1", "property": "refractive index and optical absorption", "method": {"name": "r²SCAN+rVV10 by independent particles, moved to HSE06's gap, without excitons, local fields, phonons or spin–orbit coupling", "program": "dft", "known_error": "In our tests on three crystals of molecules or rare-gas atoms the refractive index was 6 to 9% too high, partly because their relaxed cells are denser than the measured ones."}, "notes": ["Local fields, which are strong in a molecule or a molecular ion, would lower the index most along its bonds, and can halve the birefringence, though they hardly changed a carbonate's.", "The onsets rest on HSE06's gap, which is too narrow in such crystals, and leave out excitons, which lower a real edge and so take back much of that error, or reverse it. In our two tests, that gap lay 0.3 and 0.4 eV above the measured edge of absorption.", "Coordinates of k are in the reciprocal axes of the conventional cell.", "The remaining notes are on the crystal's structure and ground state.", "In a crystal of molecules, the gap in r²SCAN+rVV10 was typically 35 to 45% narrower than by G₀W₀ in our tests."], "values": {"refractive_index_at_long_wavelengths": 1.7, "electronic_permittivity": 2.9, "refractive_index_at_589_nm": 1.73, "refractive_index_at_589_nm_by_polarisation": {"at 35° from c": 1.61, "at 8° from a": 1.74, "at 18° from b": 1.84}, "birefringence_at_long_wavelengths": 0.201, "birefringence_at_589_nm": 0.227, "abbe_number": 32, "onset_of_direct_absorption_at_1_per_μm_eV": 4.87, "onset_above_band_gap_eV": 0.01, "onset_of_direct_absorption_at_10_per_μm_eV": 4.96, "direct_absorption_at_589_nm_per_μm": 0, "efficiency_of_an_ideal_solar_cell_0.5_μm_thick_by_direct_absorption_percent": 0.0}, "structure": {"cell": {"a": 6.851, "b": 8.276, "c": 11.327, "alpha": 70.84, "beta": 85.59, "gamma": 87.82}, "sites": [["C", "2i", 0.0336, 0.098, 0.2633], ["C", "2i", 0.0902, 0.6872, 0.6657], ["C", "2i", 0.0955, 0.5467, 0.6251], ["C", "2i", 0.1058, 0.921, 0.3394], ["C", "2i", 0.1368, 0.1643, 0.1347], ["C", "2i", 0.1924, 0.8935, 0.7479], ["C", "2i", 0.2535, 0.7459, 0.7037], ["C", "2i", 0.2766, 0.4653, 0.6207], ["C", "2i", 0.2711, 0.1761, 0.9403], ["C", "2i", 0.2724, 0.3553, 0.9538], ["C", "2i", 0.3232, 0.9101, 0.3605], ["C", "2i", 0.4324, 0.6635, 0.6993], ["C", "2i", 0.4433, 0.5226, 0.6571], ["H", "2i", 0.0368, 0.499, 0.399], ["H", "2i", 0.0184, 0.8856, 0.4289], ["H", "2i", 0.0706, 0.8305, 0.2921], ["H", "2i", 0.1704, 0.9398, 0.0865], ["H", "2i", 0.1713, 0.4211, 0.1197], ["H", "2i", 0.2292, 0.8711, 0.8444], ["H", "2i", 0.1796, 0.4455, 0.8884], ["H", "2i", 0.184, 0.1749, 0.864], ["H", "2i", 0.2576, 1.0142, 0.6883], ["H", "2i", 0.2872, 0.3547, 0.5889], ["H", "2i", 0.3624, 1.0022, 0.4049], ["H", "2i", 0.3614, 0.7825, 0.4217], ["H", "2i", 0.4117, 0.9345, 0.272], ["H", "2i", 0.4193, 0.1285, 0.9265], ["H", "2i", 0.4201, 0.4051, 0.943], ["H", "2i", 0.4185, 0.5453, 0.3431], ["H", "2i", 0.438, 0.2958, 0.2698], ["O", "2i", 0.0762, 0.219, 0.3263], ["N", "2i", 0.1776, 0.0715, 0.061], ["N", "2i", 0.1883, 0.3242, 0.082], ["Cl", "2i", 0.211, 0.6862, 0.1053]], "relaxed_in": "r²SCAN+rVV10", "starting_structure": "a measured one from the Crystallography Open Database"}, "ground_state": {"method": "r²SCAN+rVV10", "program": "dft", "energy_above_hull_meV_per_atom": 158, "magnetic_order": "none"}, "notes_on_the_results": {"notes": ["Every transition is moved up by 0.87 eV, which makes the least direct gap 4.87 eV, as in HSE06. That is also its band gap, to within 0.02 eV.", "The transition across r²SCAN+rVV10's least direct gap, at the zone-boundary point k = (0.5, 0, 0.5), is weak: its Kane energy 2|p|²/m is 0.37 eV, as a mean over polarisations. The first transition at that point whose mean Kane energy is 1 eV or more lies 0.85 eV higher. But absorption is strong just above that gap, so the transition across the least direct gap doesn't describe the edge.", "Some polarisation reaches 1 per μm at 4.87 eV, and at 5.08 eV all of them do, a spread of 0.21 eV. The first polarisation lies at 32° from b and the last at 42° from c, 81° apart.", "Up to 12 eV, the mean ε₂, smoothed by 0.1 eV, has peaks of 1.7 at 5.2 eV, 3.8 at 5.8 eV, 1.5 at 6.8 eV and 1.2 at 8.2 eV.", "The remaining notes are on the crystal's structure and ground state.", "Its volume ends 7% smaller than in the measured structure from which it began. The calculation leaves out thermal and zero-point expansion."]}, "run_times": {"this_property": ["HSE06 single point with band energies (68 atoms, 12 k-points, bands at 8 k-points): 43 s on 32 vCPUs (Intel Xeon).", "r²SCAN+rVV10 single point with independent-particle optics (68 atoms, 36 k-points, 246 bands, k·p interpolation between the k-points): 44 s on 16 vCPUs (AMD EPYC).", "r²SCAN+rVV10 single point with independent-particle optics (68 atoms, 36 k-points, 1 k-point for the optics, 99 empty bands): 42 s on 16 vCPUs (Intel Xeon).", "Together these used 46 vCPU-minutes."]}}